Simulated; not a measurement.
{"formula": "Bi4O4Se3", "space_group": "Amm2", "property": "surface energy and band edges", "of": {"face": "(1 0 0)", "termination": "half a plane of BiO, with Se at 1.22 Å beneath it as cut"}, "method": {"name": "r²SCAN on a slab", "program": "dft"}, "notes": ["The cut leaves half of one plane on each side, and a face that ends in a whole plane can have very different values.", "The cut breaks 7.7 Bi–O (2.36 to 2.46 Å), 7.7 Bi–Se (3.18 Å) and 3.8 Se–Se (2.44 Å) bonds per nm², for the two new faces together.", "The slab is bare and stoichiometric. A learned potential (PET-OMat) chose its cut and starting positions, from which r²SCAN relaxed it.", "The values leave out spin–orbit coupling.", "The remaining notes are on the crystal's structure and ground state.", "The ground state's two gaps alone don't show whether spin–orbit coupling has inverted the bands.", "Without spin–orbit coupling, the gap in r²SCAN of a compound of Pb, Bi or Po can be far wider than the real one, as it is in PbTe and Bi₂Te₃.", "With spin–orbit coupling a gap in r²SCAN is usually too narrow, unless the bands are inverted, so it needn't be nearer the real one than the gap without."], "caution": "Some of these results are doubtful; see the notes after them.", "structure": {"cell": {"a": 8.379, "b": 3.923, "c": 13.282}, "sites": [["Bi", "2a", 0, 0, 0], ["Bi", "2b", 0.5, 0, 0.0165], ["Bi", "4c", 0.2324, 0, 0.6879], ["O", "2a", 0, 0, 0.5824], ["O", "2b", 0.5, 0, 0.612], ["O", "4c", 0.2402, 0, 0.0848], ["Se", "2a", 0, 0, 0.2969], ["Se", "4c", 0.3542, 0, 0.3516]], "relaxed_in": "r²SCAN", "starting_structure": "a calculated one, made by putting other elements into a structure from the Materials Project or the Crystallography Open Database and relaxing it with the learned potential PET-OMat", "slab": {"atoms": 44, "thickness_A": 16.8, "surface_cell": {"a": 3.92, "b": 13.28, "gamma": 90.0}}}, "values": {"surface_energy_J_per_m2": null, "ionisation_energy_eV": null, "electron_affinity_eV": null}, "ground_state": {"method": "r²SCAN", "program": "dft", "energy_above_hull_meV_per_atom": 49, "magnetic_order": "none"}, "notes_on_the_results": {"notes": ["More than 3.5 Å below the face, neighbouring atoms move 0.9 Å against each other as the slab relaxes, so it may no longer be a piece of this crystal. So its figures are unreliable, and none is given as a value."], "on_the_method": {"known_error": "None applies, since it gives no value."}}, "run_times": {"this_property": ["The learned potential PET-OMat, first guess at the structure, which DFT may not use (11 atoms): 10 s on 4 vCPUs (AMD EPYC).", "The learned potential PET-OMat, screening and relaxations of candidate slabs, 5 runs (at most 128 atoms): from 65 s (1 face) to 5.3 min (13 faces) on 16 vCPUs (AMD EPYC), summing to 10 min.", "r²SCAN single point, 34 runs: from 13 s (22 atoms, 120 k-points) to 5.8 min (110 atoms, 28 k-points, cell with vacuum) on 16 vCPUs (AMD EPYC), summing to 50 min.", "r²SCAN single point, 7 runs: from 35 s (11 atoms, 320 k-points) to 72 s (11 atoms, 208 k-points) on 4 vCPUs, summing to 5.5 min.", "r²SCAN relaxation in a fixed cell, 7 runs (cell with vacuum): from 39 s (22 atoms, 18 k-points, 8 steps) to 8.4 min (110 atoms, 6 k-points, 13 steps) on 16 vCPUs (AMD EPYC), summing to 17 min.", "r²SCAN single point with band energies, 3 runs (cell with vacuum): from 62 s (33 atoms, 24 k-points, bands at 24 k-points) to 6.3 min (110 atoms, 12 k-points, bands at 17 k-points) on 16 vCPUs (AMD EPYC), summing to 8.5 min.", "r²SCAN single point with band energies, 2 runs (11 atoms, bands at 1 k-point): 23 s (96 k-points) and 25 s (80 k-points) on 4 vCPUs (AMD EPYC).", "HSE06 single point with band energies (11 atoms, 80 k-points, bands at 5 k-points): 1.8 min on 16 vCPUs (AMD EPYC).", "HSE06 single point, 2 runs (22 atoms, 10 k-points, cell with vacuum): 10 to 12 min each on 16 vCPUs (AMD EPYC).", "Together these used 30 vCPU-hours.", "These runs were for 11 cuts of its faces together."]}}